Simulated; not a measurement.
{"formula": "SrCa2V2O8", "space_group": "R-3m", "property": "spin–orbit splittings at the band edges", "method": {"name": "r²SCAN with spin–orbit coupling", "program": "dft", "known_error": "In our tests on 11 semiconductors with no atom heavier than tellurium, r²SCAN's split-off energies were typically 5% under the measured ones (in Carrier and Wei, arXiv:cond-mat/0403409), while its gaps are usually too narrow, and its spin splittings have had only one test against measurement (Sakano et al., arXiv:1205.3005)."}, "notes": ["The bands, and so the gap, were made self-consistent with spin–orbit coupling, with no atom moved.", "The crystal has an inversion, which with time reversal keeps every level twofold, so no band's spins are split.", "Coordinates of k are in the reciprocal axes of the conventional cell.", "The remaining notes are on the crystal's structure and ground state.", "In our tests on thirteen oxides of pentavalent V, the gap in r²SCAN was from 13% narrower than the measured one to 30% wider, and more often wider."], "structure": {"cell": {"a": 5.526, "c": 19.248}, "sites": [["Sr", "3a", 0, 0, 0], ["Ca", "6c", 0, 0, 0.1989], ["V", "6c", 0, 0, 0.4066], ["O", "6c", 0, 0, 0.3181], ["O", "18h", 0.1658, 0.8342, 0.1039]], "relaxed_in": "r²SCAN", "starting_structure": "a calculated one from the Open Quantum Materials Database"}, "values": {"r²SCAN_gap_without_the_coupling_eV": 3.9, "r²SCAN_gap_with_the_coupling_eV": 3.9, "valence_top_at": "Γ", "conduction_bottom_at": "zone-boundary point k = (0.5, 0, 0.5)", "valence_spin_splitting_meV": 0, "valence_spin_splitting_coefficient_α_eV_Å": 0, "conduction_spin_splitting_meV": 0, "conduction_spin_splitting_coefficient_α_eV_Å": 0}, "ground_state": {"method": "r²SCAN", "program": "dft", "energy_above_hull_meV_per_atom": 1, "magnetic_order": "none"}, "notes_on_the_results": {"notes": ["Without the coupling, neither edge is a threefold level that lies clear of the other bands, so no split-off energy is given."]}, "run_times": {"this_property": ["r²SCAN+SOC single point with band energies (13 atoms, 4×4×4 k-mesh, with a search for the band edges over many further k-points): 10 s on 16 vCPUs (AMD EPYC)."]}}